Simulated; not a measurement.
{"formula": "TlH2Br3", "space_group": "C2/c", "property": "electric field gradients and quadrupole couplings", "method": {"name": "r²SCAN+rVV10", "program": "dft", "known_error": "In our tests on 74 crystals, 83 quadrupole couplings of various elements lay typically 10% from the measured ones, and within 25% four times in five, though small ones can be far off."}, "notes": ["The gradients are for atoms at rest. Vzz is the tensor's principal value of largest size. A coupling is the size of eQVzz/h, for the isotope's tabulated quadrupole moment Q (Stone, IAEA, INDC(NDS)-0833, 2021). A site's number counts its element's sites in the structure's order.", "Spin–orbit coupling is left out, which can move the gradients at and beside Tl. In our tests it moved some heavy elements' by next to nothing, and Bi's in Bi₂Se₃ by over half.", "We haven't compared a gradient at Tl with measurement, so the known error doesn't cover it.", "Our tests had no ²H.", "The remaining notes are on the crystal's structure and ground state.", "Without spin–orbit coupling, the gap in r²SCAN+rVV10 of a halide of Tl or Pb is typically about 10% too narrow.", "With spin–orbit coupling a gap in r²SCAN+rVV10 is usually too narrow, so it needn't be nearer the real one than the gap without."], "caution": "The crystal's structure or ground state is in some doubt; see the notes after the results.", "values": {"sites": {"Tl": {"Vzz_1e21_V_per_m2": -6.54, "asymmetry": 0.65}, "H": {"Vzz_1e21_V_per_m2": 0.92, "asymmetry": 0.04, "isotope": "2H", "quadrupole_coupling_size_MHz": 0.064, "highest_NQR_line_MHz": 0.048}, "Br1": {"Vzz_1e21_V_per_m2": -17.1, "asymmetry": 0.3, "Vzz_axis": "at 85° to the line to its nearest atom, an H", "isotope": "79Br", "quadrupole_coupling_size_MHz": 127, "highest_NQR_line_MHz": 64.6}, "Br2": {"Vzz_1e21_V_per_m2": 43.2, "asymmetry": 0.18, "Vzz_axis": "towards a neighbouring H", "isotope": "79Br", "quadrupole_coupling_size_MHz": 323, "highest_NQR_line_MHz": 162}}}, "structure": {"cell": {"a": 11.077, "b": 8.351, "c": 7.578, "beta": 123.63}, "sites": [["Tl", "4e", 0, 0.1667, 0.25], ["H", "8f", 0.1296, 0.3901, 0.7732], ["Br", "4e", 0, 0.7805, 0.25], ["Br", "8f", 0.2156, 0.4751, 0.2543]], "relaxed_in": "r²SCAN+rVV10", "starting_structure": "a calculated one from the Alexandria database"}, "ground_state": {"method": "r²SCAN+rVV10", "program": "dft", "energy_above_hull_meV_per_atom": 21, "magnetic_order": "none"}, "notes_on_the_results": {"notes": ["By Löwdin's projections, Br1's p orbital along the axis of Vzz holds 1.92 electrons, and the two across it 1.73 each on average; Br2's p orbital along the axis of Vzz holds 1.44 electrons, and the two across it 1.90 each on average. These counts move charge from anions to cations, so they compare only between sites with like neighbours, and to about 0.03 electron. In our tests such counts followed large changes of a gradient, but not always those of about 10%.", "The remaining notes are on the crystal's structure and ground state.", "The crystal's relaxation moved far from the starting structure."]}, "run_times": {"this_property": ["r²SCAN+rVV10 single point with electric field gradients (12 atoms, 144 k-points): 7 s on 16 vCPUs (Intel Xeon).", "r²SCAN+rVV10 single point (12 atoms, 144 k-points): 10 s on 16 vCPUs (Intel Xeon).", "Together these used 4.5 vCPU-minutes."]}}